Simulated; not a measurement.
{"formula": "La4GeBiN", "space_group": "Cmcm", "property": "electric field gradients and quadrupole couplings", "method": {"name": "r²SCAN+rVV10", "program": "dft", "known_error": "In our tests on 74 crystals, none a known magnet or with a U, 83 quadrupole couplings lay typically 10% from the measured ones, but small ones can be far off, and in four salts with nearly degenerate d orbitals Fe's Mössbauer splittings were mostly 1.6 to 3 times too large."}, "notes": ["The gradients are for atoms at rest. Vzz is the tensor's principal value of largest size. A coupling is the size of eQVzz/h, for the isotope's tabulated quadrupole moment Q (Stone, IAEA, INDC(NDS)-0833, 2021, and for Bi arXiv:2503.19488). A site's number counts its element's sites in the structure's order. The gradients are calculated with harder PAW data than usual, which can change the gradients at elements other than Bi by about a tenth.", "Spin–orbit coupling is left out, which can move the gradients at and beside Bi. In our tests it moved some heavy elements' by next to nothing, and Bi's in Bi₂Se₃ by over half.", "The gradients are those of the magnetic state, whose order, uneven filling of the orbitals or slight distortion can give a site a gradient or an asymmetry that the structure's symmetry forbids. Where it makes a site's atoms differ, the largest is given. An NQR line leaves out the hyperfine field of that order, which would split it.", "The remaining notes are on the crystal's structure and ground state.", "r²SCAN+rVV10 can give a metal moments that are too large, or that the real one lacks, and can choose the wrong order."], "caution": "Some of these results are doubtful; see the notes after them.", "structure": {"cell": {"a": 6.813, "b": 17.512, "c": 6.806}, "sites": [["La", "4c", 0, 0.065, 0.25], ["La", "4c", 0, 0.416, 0.25], ["La", "8d", 0.25, 0.25, 0], ["Ge", "4c", 0, 0.8857, 0.25], ["Bi", "4c", 0, 0.6082, 0.25], ["N", "4c", 0, 0.2798, 0.25]], "relaxed_in": "r²SCAN+rVV10", "starting_structure": "a calculated one from the Alexandria database"}, "values": {"sites": {"La1": {"Vzz_1e21_V_per_m2": -2.78, "asymmetry": 0.69, "isotope": "139La", "quadrupole_coupling_size_MHz": 13.9, "highest_NQR_line_MHz": 2.82}, "La2": {"Vzz_1e21_V_per_m2": -14.6, "asymmetry": 0.25, "isotope": "139La", "quadrupole_coupling_size_MHz": 72.5, "highest_NQR_line_MHz": 15.4}, "La3": {"Vzz_1e21_V_per_m2": -30.7, "asymmetry": 0.41, "isotope": "139La", "quadrupole_coupling_size_MHz": 153, "highest_NQR_line_MHz": 32.2}, "Ge": {"Vzz_1e21_V_per_m2": -3.57, "asymmetry": 0.81, "isotope": "73Ge", "quadrupole_coupling_size_MHz": 16.9, "highest_NQR_line_MHz": 2.66}, "Bi": {"Vzz_1e21_V_per_m2": 10.8, "asymmetry": 0.07, "Vzz_axis": "along a", "isotope": "209Bi", "quadrupole_coupling_size_MHz": 110, "highest_NQR_line_MHz": 18.3}, "N": {"Vzz_1e21_V_per_m2": 2.76, "asymmetry": 0.13, "isotope": "14N", "quadrupole_coupling_size_MHz": 1.36, "highest_NQR_line_MHz": 1.07}}}, "ground_state": {"method": "r²SCAN+rVV10", "program": "dft", "energy_above_hull_meV_per_atom": 81, "magnetic_order": "ferromagnetic"}, "notes_on_the_results": {"notes": ["By Löwdin's projections, Bi's p orbital along the axis of Vzz holds 1.27 electrons, and the two across it 1.28 each on average. These counts move charge from anions to cations, so they compare only between sites with like neighbours, and to about 0.03 electron. In our tests an imbalance of under 0.2 electron followed the gradient poorly.", "At La1, La2, La3, Ge and N, a coarser mesh of k-points may change the gradient by up to a quarter, or by 0.04 × 10²¹ V/m² where it is small.", "Where the asymmetry is near 1, Vzz's sign and axis say little."]}, "run_times": {"this_property": ["r²SCAN+rVV10 single point with electric field gradients, 2 runs (14 atoms, spin-polarised, 800 eV cutoff): 3.5 min (200 k-points) and 6.5 min (480 k-points) on 16 vCPUs (Intel Xeon).", "r²SCAN+rVV10 single point (14 atoms, 200 k-points, spin-polarised): 47 s on 16 vCPUs (AMD EPYC).", "Together these used 2.9 vCPU-hours."]}}